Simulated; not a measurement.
{"film": "IrAl", "face": "IrAl(110)", "precursor": "Ir(acac)(CO)2", "co_reactants": ["Al(C2H5)3"], "abbreviations": {"Hacac": "acetylacetone (enol), C5H8O2", "acac": "acetylacetonate, C5H7O2"}, "about": "A calculated cycle of thermal atomic layer deposition (ALD), in growth on one face of the film itself, so it says nothing of nucleation on another material. Its values are calculated, and use a measurement only where they say so. The precursor and the process may never have been tried, and volatility wasn't calculated. * marks an adsorbed species, (g) a gas and (s) a solid. Formulas show which atoms are joined, and no multiple bonds.", "caveat": "In rev-vdW-DF2's tests of this slab with Cl, CO and an adatom, a finer k-mesh than the energies' moved an energy of adsorption by up to 0.04 eV (2.2%), a wider cell (where the site was the same) by 0.02 eV (1.0%), and more held layers by 0.08 eV (4.1%), where the percentages are of those energies' mean size.", "series": ["Thermal ALD on IrAl(110) with Al(C2H5)3, in which the metal's precursor changes", "Thermal ALD on IrAl(110) from Ir(acac)(CO)2, in which the co-reactant changes", "Thermal ALD from Ir(acac)(CO)2 and Al(C2H5)3, in which the film or its face changes"], "conditions": "Ir(acac)(CO)2 at 10 Pa for 2 s, then Al(C2H5)3 at 100 Pa for 10 s, each followed by 5 s in vacuum. Single Al(C2H5)3 units are in equilibrium with larger molecules, which are taken to land as such units with no barrier.", "method": {"slab": "The slab was cut from the crystal at rev-vdW-DF2's lattice (a = 3.006 Å), and is 6.5 Å thick, with its lowest 50% of atoms held and Al and Ir outermost. In rev-vdW-DF2 it had the lowest surface energy, by only 1 to 3%, of 8 endings of 5 low-index faces that aren't polar, each in its smallest cell, at chemical potentials midway between those of the film's equilibria with its two neighbouring solids.", "dft": "Plane-wave PAW DFT in our DFT code. Each adsorbed fragment and each step was calculated alone on a slab about 11 to 14 Å wide. Learned potentials proposed poses and paths, and rev-vdW-DF2 gave the structures and the adsorbates' harmonic vibrations. r²SCAN+rVV10, optB88-vdW and RPBE are single points on those. optB88-vdW is close kin to rev-vdW-DF2, so their agreement shows little. RPBE has no dispersion, and can leave a molecule unbound on those structures, which acts as a false barrier to its landing, so its kinetics means little for bulky precursors.", "network": "The steps were listed by rule: the loss of each ligand, the scissions of small fragments, chosen transfers of H and of ligands, and the ways to volatile products. A step outside that list may be faster. A metal complex or silane that any of our cycles doses is taken only in the pose in which it lands, even where a step makes it on the face. Some have a form that is lower by 0.2 to about 2 eV, so such a step can be far too slow. A larger ligand breaks down only by the one or two routes that a rough search with the learned potential PET-MAD found easiest, and takes H in one order. That choice matters: for one Ru precursor, adding other cycles' carbon fragments cut the growth 7 to 600 times, and the precursor's own deposition thousands of times. The co-reactant by itself runs on all this cycle's steps, which depend on the precursor's ligands, so its own deposit, and whether growth counts as self-limited, can differ greatly between cycles on one face.", "rates": "Harmonic transition-state theory, on the adsorbates' own modes less a saddle's lowest, with those under 50 cm⁻¹ raised to that, and ideal gases with their full entropy. There's no tunnelling, and equivalent paths count once. Diffusion and a molecule's landing in its adsorbed state are assumed to have no barrier. An atom joins or leaves a solid, with no barrier, as a bare adatom. On a flat face a lone one usually lies well above the solid, so the last ligand may leave more easily at a real step or island. A metal atom can also do so with one of the face's O, as at a kink, and in a further run with one halogen. Either can give etching, which may or may not be real. Where DFT's layers of a compound film's own elements, or of Al or Zn, gather into islands, atoms also pass straight between those and the solids, which can speed etching as well as growth, though a step's values are a lone adatom's. Other atoms first have to leave theirs.", "simulation": "Our own mean-field rate equations, with 15 sites a nm² and nothing fitted to measurements, ran from the clean face for up to 100 cycles. Residues can go on building up for thousands, so even a growth that isn't marked as still changing may later fall, or stop. By-products never return, one with a metal, Si or B but no C or H leaves no faster than its vapour pressure in that functional allows (where it isn't also a reactant, and the calculated solids and 100 Pa of O2 can make it up; RPBE's is often many powers of ten above the others', and can give false etching), and the face keeps its structure. In a cycle, residues stay on top and block the face, and a solid that their chemical potentials favour is only noted. The precursor was also run by itself, on the steps that all its cycles on this face share, and once more with its metal's carbides, nitrides, oxides and phosphides free to grow and one atomic layer of the film within reach. Any carbon of its own can also become graphite, with no barrier, in a third such run, and in no other. In those three its own O, and its N except on a nitride, are crowded as its other fragments are. No other solid has a surface of its own, so the model can miss the growth of an oxide that ends a real window. The cycles ended sooner only where they repeated exactly, or were very slow to integrate. Any others are marked as still changing if their deposit varied by over 5% plus 0.005 atoms a nm² in the last 30, unless they swing. A swing's mean can depend on the time steps. The metal and each calculated compound of the film's two elements can grow, with no barrier to nucleation or to mixing, though a bare metal atom reaches a compound only through its pure solid, and one atomic layer of the earlier film can react in each cycle, or in the whole of a reactant's run by itself. Many windows rest on that depth. Bare foreign adatoms that are under 1e-20 a site name no solid, unless the face also holds islands of them, or bare carbon chains.", "crowding": "A fragment's binding weakens as in DFT's layers of it, or of one with the same two or more atoms other than H, and steeply beyond the densest, which a small cell can make too sharp for a large ligand. Any other, and NH3, is raised by the layer's spreading pressure times its van der Waals footprint, and if it's volatile by at most its binding. Any attraction in DFT's layers is left out, unless single atoms gather into islands. A gas with a calculated vapour pressure counts as volatile above 1e-4 Pa, a sharp switch that can itself start or stop the growth. Only this cycle's own layers lend their curves, so another cycle on this face may crowd the same fragment differently. A molecule that may lie on top of the layer takes almost no room, so one that evaporates slowly can pile up past a layer. A metal complex's saddle is raised as its reactants are, and any other by the mean of its two sides. There are no hydrogen bonds between unlike species, so NH3 and H2O are hindered too much. In 5678 of our rev-vdW-DF2 calculations of a fragment or a saddle in a layer of another, made after this rule was chosen, the mean rise was 0.52 eV, and 0.80 eV by this rule, whose mean error was 0.50 eV (77% of the rises' mean size). 40% of those layers were of O, CO, Cl or F, and 75% on pure metals. A full layer can jam, since a step's products need their whole size in it, which can give a false lack of growth. Growth can be very sensitive to those sizes: making one residue 7% smaller cut one cycle's a hundredfold, and giving fragments that differ only in H their own sizes, in place of one, moved some onsets by over 200 K, in several functionals alike. The model also assumes that H crowds only H, that bare metal atoms crowd only each other, that a co-reactant's own O, N, halogen, Si, B, Al or Zn species crowd only each other (but for O beside a halide or oxide precursor), and that all the rest crowd each other. In DFT's layers those groups do crowd each other. The assumption stands in for a real layer's defects and for reactions on top of it, so the groups' amounts can add up to more than a real face holds. One further run has a single group. Where a layer was calculated in two cells, and its lone fragment binds more strongly in the wider one than in the narrower, that gain is left out, as is any smaller repulsion."}, "checks_against_measurements": ["This model missed our pass mark against published processes (70% of each outcome right, and temperatures within 50 K, better than guessing their median and 75% in order). So did an earlier version, whose cases guided its changes. It ran at its own doses, on flat faces, and is fitted to no case, but wasn't built blind to any. Growth counted, self-limited or not, at any temperature that the paper tried, unless one foreign solid stayed favoured. The figures are rev-vdW-DF2's. Its new cases are too few for a pass. Of 6 processes that grew the metal, it grew it in 3, but all of those are just old cases with one more dose. In 6 that grew an oxide or a nitride, it grew no metal, but nothing else either. For 7 precursors, its temperatures of decomposition were a mean 219 K from the published ones (42% of the absolute temperature; +162 K with its sign), or 120 K (23%; +40 K) if their carbon can become graphite, against 85 K for guessing their median. Many of the published ones are only upper bounds, and one is disputed. On the old cases, which are no test of the changes, it grew the metal in 19 of the 24 that did (RPBE in 4, and rev-vdW-DF2 in 2 if every adsorbate crowds every other), and wrongly in 3 of the 11 that didn't. It was off by 78 K (16%; +58 K) in 18 lowest reported temperatures of growth, against 47 K for guessing, and by 267 K (50%; +255 K) in 8 of decomposition, or 126 K (24%; +37 K) with graphite, against 86 K. Temperatures outside 50 to 650 °C count as those ends, and without graphite 9 of the 15 precursors didn't decompose below 650 °C. Most of the processes that grew the metal burn the ligands of Ru, Rh or Ir, and none confirms the model's growth from a chloride, or of a silicide or an aluminide.", "Against the tabulated enthalpies of 26 whole reactions of 12 precursors (halides, carbonyls and RuO₄), for each molecule of precursor, the mean absolute error was 1.57 eV (47% of the mean size) in rev-vdW-DF2, 1.59 (47%) in r²SCAN+rVV10, 1.94 (57%) in optB88-vdW and 1.76 (52%) in RPBE. Every one was too far uphill in every method, so the methods' spread doesn't show this error. VASP repeated three of them in all but RPBE, and was a further 0.05 to 0.36 eV uphill (2% to 13% of the error). In rev-vdW-DF2, 93 differences between them of over 0.3 eV (5.1 on average) were 15% off, and 95% had the right sign. So rev-vdW-DF2 missed our pass mark (0.5 eV and 15%). For 3 that burn two precursors' ligands, the mean absolute error was 5.53 eV (8.9% of the mean size) in rev-vdW-DF2, 4.46 (7.1%) in r²SCAN+rVV10, 5.67 (9.1%) in optB88-vdW and 4.88 (7.8%) in RPBE. So rev-vdW-DF2 missed our pass mark (the same).", "Against 15 barriers of small molecules on Ru, Rh, Ir and NiAl, derived from measurements (three are those of functionals that match molecular beams, one of them RPBE), the mean absolute error was 0.41 eV (46% of the mean size) in rev-vdW-DF2, 0.50 (55%) in r²SCAN+rVV10, 0.35 (39%) in optB88-vdW and 0.16 (18%) in RPBE. On average rev-vdW-DF2 put the 7 from the gas 0.56 eV (77%) too low, the 5 splittings on the surface 0.29 eV (31%) too low and the 3 recombinations 0.28 eV (22%) too high. In rev-vdW-DF2, 29 differences between them of over 0.2 eV (0.87 on average) were 58% off, and 86% had the right sign. So rev-vdW-DF2 missed our pass mark (0.2 eV and 25%, with differences under 50% off and 85% right in sign). RPBE met it. Trends between faces are barely tested. No measured case had a halogen, a precursor or a large ligand, or was on Mo or a silicide.", "Against 9 binding energies of H, O and small molecules on Ru, Rh and Ir, derived from measurements, the mean absolute error was 0.33 eV (29% of the mean size) in rev-vdW-DF2, 0.49 (43%) in r²SCAN+rVV10, 0.33 (29%) in optB88-vdW and 0.29 (25%) in RPBE. In rev-vdW-DF2, all of them were too strong. RPBE's error is mostly that of NH₃ and two alkanes, which it binds too weakly or not at all. In rev-vdW-DF2, 7 differences between them of over 0.2 eV (0.61 on average) were 25% off, and 100% had the right sign. So rev-vdW-DF2 missed our pass mark (0.2 eV and 25%, with differences under 50% off and 85% right in sign). Trends between faces are barely tested. No measured case had a halogen, a precursor or a large ligand, or was on Mo or a compound."], "this_network": {"fragments": 69, "steps": {"with a saddle": 97, "with no saddle on their lowest proposed path": 1, "with an estimated top": 1}, "layers": 14}, "how_steps_are_given": "Each functional's list is the reaction energy and the barrier (electronic, in eV), and log10 of the rate constant per second at 200, 300 and 400 °C. All are for the bare face, and count from reactants that lie apart, so crowding changes them. A rate is the constant times each reactant's coverage, and a landing's is for one site at its dose's pressure. The bonds and the prefactor are rev-vdW-DF2's, and the prefactor goes with the electronic barrier at 300 °C. The lists of fastest steps rank only scissions, chosen transfers and desorption, and not additions or most other reverse steps, which may be faster.", "cycle": {"simulation": "rev-vdW-DF2's at 400 °C", "outcome": "no growth of IrAl, with solid Al2O3 favoured", "route": "A closed route for one unit of film, which doesn't run at any useful rate. It's pieced together from the commonest steps in any of that simulation's cycles, with a preference for taking up a co-reactant and for ordinary by-products.", "net": {"reaction": "Ir(acac)(CO)2(g) + Al(C2H5)3(g) → IrAl(s) + CH3C(O)CHCCH2(g) + 3 C2H4(g) + 2 CO(g) + H2(g) + H2O(g)", "electronic energy, and free energy at 200, 300 and 400 °C with each gas at 1 bar, in eV": {"rev-vdW-DF2": [3.84, -0.81, -1.66, -2.5], "r²SCAN+rVV10": [4.18, -0.47, -1.32, -2.16], "optB88-vdW": [3.95, -0.7, -1.55, -2.39], "RPBE": [3.3, -1.35, -2.2, -3.04]}, "agreement": "The functionals agree on the sign at 300 °C, where they differ by up to 0.88 eV, or 52% of its mean size.", "by_other_methods": {"about": "Enthalpy at 298 K, partly from measurement. The gases and the solid's free atoms are in each method, in Gaussians, with rev-vdW-DF2's vibrations. The atoms condense by their elements' measured enthalpies of sublimation (CRC Handbook, 2000), and a compound forms from its elements in rev-vdW-DF2. It has no spin–orbit coupling, whose lowering of a heavy atom would put deposition further downhill. No rate or simulation uses it. Against the tabulated enthalpies of 12 reductions of gaseous halides and oxides by H₂, the mean absolute error was 0.46 eV (20% of the mean size) in ωB97M-V, 0.55 (23%) in ωB97M(2) and 0.35 (15%) in CCSD(T). So ωB97M-V missed our pass mark (0.5 eV and 15%). On the 26 reactions by which the slabs' methods were checked, the mean absolute error was 0.72 eV (21% of the mean size) in ωB97M-V, 0.85 (25%) in ωB97M(2) and 0.32 (9.4%) in CCSD(T). On the 3 that burn ligands, the mean absolute error was 1.68 eV (2.7% of the mean size) in ωB97M-V, 1.68 (2.7%) in ωB97M(2) and 0.32 (2.1%) in CCSD(T) (on the 1 that gave a value). No scored case had Rh or Ir.", "enthalpy_at_25_°C_eV": {"CCSD(T)": 2.89, "ωB97M-V": 2.89, "ωB97M(2)": 3.68}}}, "doses": [{"dose": "Ir(acac)(CO)2", "sum": "Ir(acac)(CO)2(g) + Al* → IrAl(s) + CH3C(O)CHCCH2(g) + 2 CO(g) + 1/2 H2(g) + O*", "steps": [{"step": "Ir(acac)(CO)2(g) → Ir(acac)(CO)2*", "rev-vdW-DF2": [-2.72, 0.0, 3.6, 3.6, 3.6], "r²SCAN+rVV10": [-3.15, 0.0, 3.6, 3.6, 3.6], "optB88-vdW": [-2.68, 0.0, 3.6, 3.6, 3.6], "RPBE": [-0.92, 0.0, 3.6, 3.6, 3.6]}, {"step": "Ir(acac)(CO)2* → Ir(acac)(CO)* + CO*", "rev-vdW-DF2": [-0.54, 0.53, 7.5, 8.5, 9.2], "r²SCAN+rVV10": [-0.71, 0.53, 7.5, 8.5, 9.2], "optB88-vdW": [-0.46, 0.49, 7.9, 8.8, 9.5], "RPBE": [-0.02, 0.42, 8.6, 9.4, 10.0], "bonds_at_the_saddle": "Ir–C 3.19 Å", "log10_prefactor": 13.1}, {"step": "Ir(acac)(CO)* → Ir(CO)* + acac*", "rev-vdW-DF2": [0.06, 0.86, 5.6, 7.2, 8.3], "r²SCAN+rVV10": [0.21, 1.08, 3.3, 5.3, 6.7], "optB88-vdW": [-0.01, 0.71, 7.3, 8.6, 9.5], "RPBE": [-0.08, 0.28, 11.8, 12.3, 12.7], "bonds_at_the_saddle": "Ir–O 3.54 Å", "log10_prefactor": 14.8}, {"step": "acac* → CH3C(O)CHC(CH2)O* + H*", "rev-vdW-DF2": [-0.39, 0.64, 7.4, 8.4, 9.1], "r²SCAN+rVV10": [-0.47, 0.56, 8.2, 9.1, 9.7], "optB88-vdW": [-0.38, 0.67, 7.0, 8.1, 8.9], "RPBE": [-0.39, 0.62, 7.5, 8.5, 9.2], "bonds_at_the_saddle": "C–H 1.44 Å", "log10_prefactor": 14.0}, {"step": "CH3C(O)CHC(CH2)O* → CH3C(O)CHCCH2* + O*", "rev-vdW-DF2": [0.03, 1.01, 2.9, 4.7, 5.9], "r²SCAN+rVV10": [0.11, 1.06, 2.4, 4.3, 5.6], "optB88-vdW": [-0.06, 0.97, 3.4, 5.1, 6.3], "RPBE": [-0.17, 1.17, 1.3, 3.3, 4.8], "bonds_at_the_saddle": "C–O 1.79 Å", "log10_prefactor": 13.6}, {"step": "CH3C(O)CHCCH2* → CH3C(O)CHCCH2(g)", "rev-vdW-DF2": [2.76, 2.76, -9.1, -4.1, -0.6], "r²SCAN+rVV10": [3.01, 3.01, -11.7, -6.3, -2.5], "optB88-vdW": [2.74, 2.74, -8.8, -3.9, -0.4], "RPBE": [1.58, 1.58, 3.6, 6.3, 8.3], "log10_prefactor": 20.2}, {"step": "Ir(CO)* → Ir* + CO*", "rev-vdW-DF2": [0.16, 0.66, 5.6, 6.8, 7.7], "r²SCAN+rVV10": [0.14, 0.62, 6.0, 7.2, 8.0], "optB88-vdW": [0.18, 0.73, 4.9, 6.2, 7.2], "RPBE": [0.21, 0.85, 3.6, 5.1, 6.2], "bonds_at_the_saddle": "Ir–C 2.38 Å", "log10_prefactor": 12.6}, {"step": "CO* → CO(g)", "times": "2", "rev-vdW-DF2": [2.19, 2.19, -6.7, -2.8, -0.1], "r²SCAN+rVV10": [2.42, 2.42, -9.0, -4.7, -1.7], "optB88-vdW": [2.11, 2.11, -5.8, -2.0, 0.6], "RPBE": [1.85, 1.85, -3.1, 0.2, 2.5], "log10_prefactor": 16.5}, {"step": "2 H* → H2*, with no saddle by assumption", "times": "1/2", "note": "Many starts of H2* fell apart as they relaxed on the learned potential PET-MAD, so the simulation lets it split and rejoin with no saddle, beside any path that has one. DFT didn't test that.", "reaction_energy_eV": {"rev-vdW-DF2": 1.2, "r²SCAN+rVV10": 1.43, "optB88-vdW": 1.09, "RPBE": 1.04}}, {"step": "H2* → H2(g)", "times": "1/2", "rev-vdW-DF2": [0.04, 0.04, 11.7, 11.6, 11.5], "r²SCAN+rVV10": [0.04, 0.04, 11.7, 11.6, 11.5], "optB88-vdW": [0.06, 0.06, 11.5, 11.5, 11.4], "RPBE": [-0.01, 0.0, 12.2, 12.0, 11.9], "log10_prefactor": 11.9}, {"step": "Ir* → Ir(s)", "reaction_energy_eV": {"rev-vdW-DF2": -1.71, "r²SCAN+rVV10": -1.82, "optB88-vdW": -1.55, "RPBE": -1.53}}, {"step": "Ir(s) + Al* → IrAl(s)", "reaction_energy_eV": {"rev-vdW-DF2": -0.97, "r²SCAN+rVV10": -1.13, "optB88-vdW": -0.99, "RPBE": -1.17}}]}, {"dose": "Al(C2H5)3", "sum": "Al(C2H5)3(g) + O* → Al* + 3 C2H4(g) + 1/2 H2(g) + H2O(g)", "steps": [{"step": "Al(C2H5)3(g) → Al(C2H5)3*", "rev-vdW-DF2": [-2.06, 0.0, 4.9, 4.8, 4.8], "r²SCAN+rVV10": [-2.34, 0.0, 4.9, 4.8, 4.8], "optB88-vdW": [-2.05, 0.0, 4.9, 4.8, 4.8], "RPBE": [-0.58, 0.0, 4.5, 3.6, 3.0]}, {"step": "Al(C2H5)3* → Al(C2H5)2* + C2H5*, with no saddle by assumption", "note": "Many starts of Al(C2H5)3* fell apart as they relaxed on the learned potential PET-MAD, so the simulation lets it split and rejoin with no saddle, beside any path that has one. DFT didn't test that.", "reaction_energy_eV": {"rev-vdW-DF2": -0.47, "r²SCAN+rVV10": -0.59, "optB88-vdW": -0.36, "RPBE": -0.49}}, {"step": "Al(C2H5)2* → Al(C2H5)* + C2H5*", "rev-vdW-DF2": [-0.37, 0.36, 9.4, 10.0, 10.5], "r²SCAN+rVV10": [-0.32, 0.45, 8.4, 9.2, 9.8], "optB88-vdW": [-0.38, 0.34, 9.5, 10.2, 10.6], "RPBE": [-0.53, 0.3, 10.0, 10.5, 10.9], "bonds_at_the_saddle": "Al–C 2.81 Å", "log10_prefactor": 13.1}, {"step": "Al(C2H5)* → Al* + C2H5*", "rev-vdW-DF2": [0.7, 1.51, -3.5, -0.8, 1.2], "r²SCAN+rVV10": [0.79, 1.75, -6.0, -2.8, -0.6], "optB88-vdW": [0.75, 1.55, -3.9, -1.1, 0.9], "RPBE": [1.09, 1.94, -8.0, -4.5, -2.0], "bonds_at_the_saddle": "Al–C 2.69 Å", "log10_prefactor": 12.6}, {"step": "C2H5* → C2H4* + H*", "times": "3", "rev-vdW-DF2": [-0.64, 0.55, 7.5, 8.3, 8.9], "r²SCAN+rVV10": [-0.8, 0.49, 8.2, 8.9, 9.4], "optB88-vdW": [-0.52, 0.68, 6.1, 7.2, 7.9], "RPBE": [-0.49, 0.7, 6.0, 7.0, 7.8], "bonds_at_the_saddle": "C–H 1.55 Å", "log10_prefactor": 13.2}, {"step": "C2H4* → C2H4(g)", "times": "3", "rev-vdW-DF2": [1.34, 1.34, 3.1, 5.4, 7.0], "r²SCAN+rVV10": [1.57, 1.57, 0.6, 3.3, 5.2], "optB88-vdW": [1.24, 1.24, 4.1, 6.3, 7.7], "RPBE": [0.69, 0.69, 10.0, 11.1, 11.9], "log10_prefactor": 17.2}, {"step": "H* + O* → OH*", "rev-vdW-DF2": [0.4, 1.25, -0.5, 1.8, 3.4], "r²SCAN+rVV10": [0.42, 1.39, -1.9, 0.7, 2.5], "optB88-vdW": [0.44, 1.3, -1.0, 1.4, 3.1], "RPBE": [0.36, 1.26, -0.5, 1.8, 3.4], "bonds_at_the_saddle": "O–H 1.40 Å", "log10_prefactor": 12.9}, {"step": "OH* + H* → H2O*", "rev-vdW-DF2": [0.61, 1.09, 1.5, 3.4, 4.8], "r²SCAN+rVV10": [0.73, 1.28, -0.5, 1.8, 3.4], "optB88-vdW": [0.61, 1.09, 1.5, 3.4, 4.8], "RPBE": [0.34, 0.91, 3.4, 5.1, 6.2], "bonds_at_the_saddle": "O–H 1.34 Å", "log10_prefactor": 13.0}, {"step": "H2O* → H2O(g)", "rev-vdW-DF2": [0.6, 0.6, 9.5, 10.4, 11.1], "r²SCAN+rVV10": [0.69, 0.69, 8.6, 9.7, 10.5], "optB88-vdW": [0.62, 0.62, 9.3, 10.3, 10.9], "RPBE": [0.24, 0.24, 13.0, 13.1, 13.1], "log10_prefactor": 15.8}, {"step": "2 H* → H2*, with no saddle by assumption", "times": "1/2", "values": "as above"}, {"step": "H2* → H2(g)", "times": "1/2", "values": "as above"}]}]}, "competing_reactions": {"fastest_steps_of_each_reactant_and_ligand": {"Ir(acac)(CO)2*": [{"step": "Ir(acac)(CO)2* → Ir(acac)(CO)* + CO*", "values": "as above"}, {"step": "Ir(acac)(CO)2* → Ir(CH3C(O)CHC(CH2)O)(CO)2* + H*", "rev-vdW-DF2": [-0.55, 0.75, 5.4, 6.5, 7.2], "r²SCAN+rVV10": [-0.6, 0.77, 5.2, 6.3, 7.1], "optB88-vdW": [-0.47, 0.84, 4.5, 5.7, 6.6], "RPBE": [0.13, 1.39, -1.4, 0.8, 2.4], "bonds_at_the_saddle": "C–H 1.51 Å", "log10_prefactor": 13.1}, {"step": "Ir(acac)(CO)2* → Ir(CO)2* + acac*", "note": "Its top is the highest of several saddles.", "rev-vdW-DF2": [-0.51, 0.95, 1.7, 3.4, 4.6], "r²SCAN+rVV10": [-0.5, 1.06, 0.6, 2.5, 3.8], "optB88-vdW": [-0.51, 0.9, 2.3, 3.9, 5.0], "RPBE": [-0.12, 1.48, -4.0, -1.3, 0.6], "bonds_at_the_saddle": "Ir–O 2.10 Å", "log10_prefactor": 11.8}, {"step": "Ir(acac)(CO)2* → Ir(acac)(CO)2(g)", "rev-vdW-DF2": [2.72, 2.72, -9.5, -4.6, -1.1], "r²SCAN+rVV10": [3.15, 3.15, -14.1, -8.4, -4.4], "optB88-vdW": [2.68, 2.68, -9.1, -4.2, -0.8], "RPBE": [0.92, 0.92, 9.6, 11.2, 12.3], "log10_prefactor": 19.3}], "Al(C2H5)3*": [{"step": "Al(C2H5)3* → Al(C2H5)2* + C2H5*", "note": "Its lowest proposed path had no saddle. Any further barrier is the height of a pose on that path over the lowest one.", "rev-vdW-DF2": [-0.47, 0.0, 12.5, 12.5, 12.5], "r²SCAN+rVV10": [-0.59, 0.0, 12.3, 12.3, 12.3], "optB88-vdW": [-0.36, 0.0, 12.8, 12.7, 12.6], "RPBE": [-0.49, 0.0, 12.8, 12.7, 12.6], "log10_prefactor": 12.5}, {"step": "Al(C2H5)3* → Al(C2H5)3(g)", "rev-vdW-DF2": [2.06, 2.06, -2.4, 1.3, 3.8], "r²SCAN+rVV10": [2.34, 2.34, -5.4, -1.2, 1.7], "optB88-vdW": [2.05, 2.05, -2.2, 1.4, 3.9], "RPBE": [0.58, 0.58, 13.0, 13.1, 13.1], "log10_prefactor": 19.4}], "acac*": [{"step": "acac* → CH3CCHC(CH3)O* + O*", "rev-vdW-DF2": [-0.26, 0.33, 9.6, 10.2, 10.6], "r²SCAN+rVV10": [-0.3, 0.38, 9.1, 9.8, 10.2], "optB88-vdW": [-0.31, 0.25, 10.5, 10.9, 11.2], "RPBE": [-0.28, 0.42, 8.7, 9.4, 9.9], "bonds_at_the_saddle": "C–O 1.87 Å", "log10_prefactor": 13.1}, {"step": "acac* → CH3C(O)CHC(CH2)O* + H*", "values": "as above"}], "CO*": [{"step": "CO* → CO(g)", "values": "as above"}, {"step": "CO* → C* + O*", "rev-vdW-DF2": [1.5, 2.81, -17.1, -12.0, -8.4], "r²SCAN+rVV10": [1.54, 3.0, -19.1, -13.7, -9.8], "optB88-vdW": [1.4, 2.82, -17.2, -12.1, -8.5], "RPBE": [2.09, 3.19, -21.1, -15.4, -11.3], "bonds_at_the_saddle": "C–O 1.79 Å", "log10_prefactor": 12.7}], "C2H5*": [{"step": "C2H5* → CH3CH* + H*", "rev-vdW-DF2": [-0.12, 0.46, 9.0, 9.6, 10.1], "r²SCAN+rVV10": [-0.23, 0.4, 9.7, 10.2, 10.6], "optB88-vdW": [0.0, 0.59, 7.7, 8.5, 9.2], "RPBE": [0.0, 0.54, 8.1, 8.9, 9.5], "bonds_at_the_saddle": "C–H 1.56 Å", "log10_prefactor": 13.7}, {"step": "C2H5* → C2H4* + H*", "values": "as above"}, {"step": "C2H5* → CH2* + CH3*", "rev-vdW-DF2": [0.37, 1.54, -3.4, -0.6, 1.3], "r²SCAN+rVV10": [0.29, 1.51, -3.0, -0.3, 1.6], "optB88-vdW": [0.46, 1.66, -4.6, -1.6, 0.5], "RPBE": [0.48, 1.7, -5.1, -2.0, 0.1], "bonds_at_the_saddle": "C–C 1.93 Å", "log10_prefactor": 13.0}]}, "the_precursor_alone": {"about": "One dose and purge of the precursor on the clean face at 400 °C, in rev-vdW-DF2's simulation.", "gases_given_off_less_taken_up_per_nm2": {"H2(g)": 4.7, "CO(g)": 3.9, "Ir(acac)(CO)2(g)": -2.0, "CH3C(O)CHCCH2(g)": 0.079}, "left_on_each_nm2": {"O*": 3.8, "CHCCHCC*": 1.9, "Ir*": 0.063}, "one_of_its_routes": "Ir(acac)(CO)2(g) → Ir(s) + CHCCHCC* + 2 CO(g) + 5/2 H2(g) + 2 O*", "steps": [{"step": "Ir(acac)(CO)2(g) → Ir(acac)(CO)2*", "values": "as above"}, {"step": "Ir(acac)(CO)2* → Ir(acac)(CO)* + CO*", "values": "as above"}, {"step": "Ir(acac)(CO)* → Ir(CO)* + acac*", "values": "as above"}, {"step": "acac* → CH3CCHC(CH3)O* + O*", "values": "as above"}, {"step": "CH3CCHC(CH3)O* → CH3CCHCCH3* + O*", "rev-vdW-DF2": [-0.52, 0.48, 7.9, 8.7, 9.3], "r²SCAN+rVV10": [-0.55, 0.54, 7.2, 8.2, 8.9], "optB88-vdW": [-0.64, 0.41, 8.5, 9.3, 9.8], "RPBE": [-0.5, 0.62, 6.3, 7.4, 8.2], "bonds_at_the_saddle": "C–O 1.75 Å", "log10_prefactor": 12.9}, {"step": "CH3CCHCCH3* → CH3CCHCCH2* + H*", "rev-vdW-DF2": [0.3, 1.13, 2.0, 3.8, 5.1], "r²SCAN+rVV10": [0.23, 1.17, 1.6, 3.5, 4.8], "optB88-vdW": [0.42, 1.22, 1.0, 3.0, 4.4], "RPBE": [0.49, 1.3, 0.2, 2.3, 3.8], "bonds_at_the_saddle": "C–H 1.54 Å", "log10_prefactor": 13.7}, {"step": "CH3CCHCCH2* → CH3CCHCCH* + H*", "rev-vdW-DF2": [-0.34, 0.48, 9.0, 9.7, 10.2], "r²SCAN+rVV10": [-0.51, 0.48, 8.9, 9.6, 10.1], "optB88-vdW": [-0.25, 0.51, 8.6, 9.4, 9.9], "RPBE": [-0.24, 0.56, 8.1, 9.0, 9.6], "bonds_at_the_saddle": "C–H 1.55 Å", "log10_prefactor": 13.9}, {"step": "CH3CCHCCH* → CH2CCHCCH* + H*", "rev-vdW-DF2": [0.08, 0.88, 3.6, 5.0, 6.1], "r²SCAN+rVV10": [0.08, 0.93, 3.1, 4.6, 5.7], "optB88-vdW": [0.1, 0.94, 3.0, 4.5, 5.6], "RPBE": [0.25, 1.06, 1.7, 3.4, 4.7], "bonds_at_the_saddle": "C–H 1.52 Å", "log10_prefactor": 12.8}, {"step": "CH2CCHCCH* → CHCCHCCH* + H*", "rev-vdW-DF2": [-0.09, 0.53, 8.7, 9.4, 10.0], "r²SCAN+rVV10": [-0.15, 0.47, 9.3, 10.0, 10.5], "optB88-vdW": [0.01, 0.67, 7.2, 8.3, 9.0], "RPBE": [-0.05, 0.56, 8.4, 9.2, 9.8], "bonds_at_the_saddle": "C–H 1.48 Å", "log10_prefactor": 14.1}, {"step": "CHCCHCCH* → CHCCHCC* + H*", "rev-vdW-DF2": [0.14, 1.25, 1.5, 3.6, 5.2], "r²SCAN+rVV10": [0.01, 1.31, 1.0, 3.2, 4.8], "optB88-vdW": [0.19, 1.23, 1.8, 3.9, 5.3], "RPBE": [0.15, 1.25, 1.5, 3.6, 5.2], "bonds_at_the_saddle": "C–H 1.38 Å", "log10_prefactor": 14.7}, {"step": "Ir(CO)* → Ir* + CO*", "values": "as above"}, {"step": "CO* → CO(g)", "times": "2", "values": "as above"}, {"step": "2 H* → H2*, with no saddle by assumption", "times": "5/2", "values": "as above"}, {"step": "H2* → H2(g)", "times": "5/2", "values": "as above"}, {"step": "Ir* → Ir(s)", "values": "as above"}]}, "by_thermodynamics": {"about": "Each reactant's most favourable overall reaction by itself or with the film, whatever its rate, among the calculated solids and this network's gases, by rev-vdW-DF2's free energy at 300 °C.", "Ir(acac)(CO)2": {"reaction": "8/3 IrAl(s) + Ir(acac)(CO)2(g) → 4/3 Al2O3(s) + 11/3 Ir(s) + 21/4 C(s) + 7/4 CH4(g)", "electronic energy, and free energy at 200, 300 and 400 °C with each gas at 1 bar, in eV": {"rev-vdW-DF2": [-11.32, -10.96, -10.86, -10.76], "r²SCAN+rVV10": [-12.01, -11.65, -11.56, -11.46], "optB88-vdW": [-11.88, -11.52, -11.43, -11.33], "RPBE": [-7.73, -7.38, -7.28, -7.18]}, "agreement": "The functionals agree on the sign at 300 °C, where they differ by up to 4.28 eV, or 42% of its mean size."}, "Al(C2H5)3": {"reaction": "1/2 IrAl(s) + Al(C2H5)3(g) → 1/2 IrAl3(s) + 9/4 C(s) + 15/4 CH4(g)", "electronic energy, and free energy at 200, 300 and 400 °C with each gas at 1 bar, in eV": {"rev-vdW-DF2": [-2.57, -4.08, -4.36, -4.63], "r²SCAN+rVV10": [-2.7, -4.21, -4.49, -4.76], "optB88-vdW": [-2.45, -3.96, -4.24, -4.51], "RPBE": [-2.46, -3.97, -4.25, -4.52]}, "agreement": "The functionals agree on the sign at 300 °C, where they differ by up to 0.25 eV, or 6% of its mean size."}}, "decomposition_in_the_gas": {"method": "Single points in Gaussian bases in our DFT code, on PBE0-D3(BJ) structures, for the single steps that a search with the learned potential OrbMol-v2 found likeliest. Saddles have transition-state theory's rates, and bonds that break without one a ceiling, from rejoining at every collision. The rates are for 10 Pa of the vapour in 100 Pa of N2, and are forward ones alone, so less is lost where the products rejoin. Surfaces, chains and routes of several steps aren't counted, and can be far faster. Against 5 measured rates of silanes' and aluminium alkyls' eliminations at high pressure, the rates were off by a mean factor of 18.1 in ωB97M-V, 19.8 in PBE0-D3(BJ) and 86.0 in r²SCAN-D4. As free-energy barriers, in ωB97M-V, 8 differences between them of over 0.2 eV (0.68 on average) were 29% off, and 100% had the right sign. So ωB97M-V missed our pass mark (tenfold, with differences under 50% off and 85% right in sign). No transition metal's rate was checked, nor the slowing at low pressure. These rates aren't in the simulation.", "Ir(acac)(CO)2": {"fastest_at_400_°C": "Ir(acac)(CO)2 → Ir(acac)(CO) + CO", "log10 of a ceiling on the calculated channels' forward rate per second at 200, 300 and 400 °C": {"ωB97M-V": [-11.7, -6.4, -2.7], "PBE0-D3(BJ)": [-14.8, -9.0, -5.0], "r²SCAN-D4": [-15.8, -9.8, -5.7], "ωB97M(2)": [-13.8, -8.1, -4.2], "CCSD(T)": [-12.9, -7.4, -3.6]}}, "Al(C2H5)3": {"fastest_at_400_°C": "Al(C2H5)3 → AlH(C2H5)2 + C2H4", "log10 of the calculated channels' forward rate per second at 200, 300 and 400 °C": {"ωB97M-V": [-1.5, 1.0, 2.8], "PBE0-D3(BJ)": [-0.8, 1.6, 3.3], "r²SCAN-D4": [0.5, 2.6, 4.2], "ωB97M(2)": [-2.0, 0.6, 2.4], "CCSD(T)": [-1.8, 0.8, 2.6]}}}}, "simulated_growth": {"about": "Simulated every 25 °C. Growth is the metal's atoms a nm² in the last cycle, and counts from 0.15. It's unlimited, as in chemical vapour deposition, if it's over 30 or if a dose of the precursor by itself still deposits over a quarter as much after 200 to 1,900 s of it, on the shared steps, which lack any traps or routes that this cycle's add. That deposit may then still be changing, by tenfold or more. What one reactant deposits otherwise is named at about that share, and etching is a net loss of the metal. Such rates assume an endless supply of gas. Self-limited growth needn't be saturated, since the cycle may clear the residues that stop a reactant by itself. A window is where growth is self-limited, the metal's share of the deposit is within 9 at.% of the film's, the precursor doesn't go on depositing with its residues, and no foreign solid is named. One is named only if it's favoured at the end of every dose (in unlimited growth, of the precursor's), among the elements and the incomplete set of compounds, nearly all binary, that were calculated. The face also has to hold over one atom a nm² of each of its foreign elements, even if only in whole ligands, so a solid may be favoured within a window too. Of several, the one that gains most for each of its atoms is named, though another may be more stable. All four functionals put every checked deposition from a halide, a carbonyl or RuO4 too far uphill, by about half of its enthalpy's mean size, so a lack of growth, or etching, may be false even where they agree.", "doubt": "Any metal from the precursor by itself grows at this compound face's rates, though it would soon cover the face, so such growth may be false. The precursor's carbon has no sink in the model's main runs, so any that stays shuts the face, and limits the growth by assumption. A lack of deposition by the precursor alone, or a window's upper end, is therefore no sign that it's stable. In the other limit, if its carbon can also become graphite with no barrier, which may be too easy, the precursor alone still stops up to 650 °C in rev-vdW-DF2. Other residues, or fragments that don't reach bare C, can still shut the face, so that is no sign of stability either.", "rev-vdW-DF2": {"outcomes": {"50 to 250 °C": "no growth of IrAl, with solid Al2O3 favoured", "275 °C": "no growth of IrAl, with solid Al2O3 favoured; the co-reactant by itself, from the clean face, goes on depositing its own metal", "300 to 600 °C": "no growth of IrAl, with solid Al2O3 favoured", "625 to 650 °C": "no growth of IrAl, with solid C favoured"}, "°C": [100, 150, 200, 250, 300, 350, 400], "Ir in a cycle": [0.0097, 0, 0, 0, 0, 0, 0], "Al in a cycle": [0, 0, 0, 0.026, 0.0075, 0.048, 0.01], "Ir from the precursor alone, with no sink for its carbon": [0.0086, 0, 0, 0, 0, 0, 0], "Ir from the precursor alone, if its residues can form solids, and its carbon graphite, with no barrier": [0.0086, 0, 0, 0, 0, 0, 0], "atoms from Al(C2H5)3 alone, in one dose after a long exposure of the clean face": [0, 0, 0, 0.059, 0, 0, 0], "still_changing_in_the_last_cycle": "225, 275, 375 to 400 and 600 to 650 °C", "C left in broken ligands by its first dose": [6.8, 6.9, 10, 9.8, 9.3, 9.3, 9.4], "at_400_°C_where_the_cycles_give_no_growth": {"left_on_each_nm2": {"Al*": 7.3, "C2*": 4.8, "Al(C2H5)*": 4.7, "O*": 3.8}, "most_limiting_step": "None was found within a few cycles, but making CHC* + H* → C2H2* ten times faster both ways helps later. Over the last 20 of 200 more cycles the mean growth is 9.1e-08 with that haste, and 1.1e-09 without. No other step was followed so long."}}, "r²SCAN+rVV10": {"outcomes": {"50 to 300 °C": "no growth of IrAl, with solid Al2O3 favoured", "325 to 425 °C": "no growth of IrAl, with solid Al2O3 favoured; the co-reactant by itself, from the clean face, goes on depositing its own metal", "450 to 575 °C": "no growth of IrAl, with solid Al2O3 favoured", "600 to 625 °C": "no growth of IrAl, with solid Al2O3 favoured; the co-reactant by itself, from the clean face, goes on depositing its own metal", "650 °C": "no growth of IrAl, with solid Al2O3 favoured"}, "°C": [100, 150, 200, 250, 300, 350, 400], "Ir in a cycle": [0, 0, 0, 0, 0, 0, 0], "Al in a cycle": [0, 0, 0, 0.0058, 0.028, 0.028, 0], "Ir from the precursor alone, with no sink for its carbon": [0, 0, 0, 0, 0, 0, 0], "Ir from the precursor alone, if its residues can form solids, and its carbon graphite, with no barrier": [0, 0, 0, 0, 0, 0, 0], "atoms from Al(C2H5)3 alone, in one dose after a long exposure of the clean face": [0, 0, 0, 0, 0.068, 0.83, 5.2], "still_changing_in_the_last_cycle": "400, 450 to 525 and 575 to 650 °C", "C left in broken ligands by its first dose": [8.2, 8.1, 9.2, 11, 11, 11, 10], "at_400_°C_where_the_cycles_give_no_growth": {"left_on_each_nm2": {"Al*": 12, "Al(C2H5)*": 4.7, "O*": 4.2, "C2*": 1.9}}}, "optB88-vdW": {"outcomes": {"50 to 600 °C": "no growth of IrAl, with solid Al2O3 favoured", "625 to 650 °C": "no growth of IrAl, with solid C favoured"}, "°C": [100, 150, 200, 250, 300, 350, 400], "Ir in a cycle": [0.0095, 0, 0, 0, 0, 0, 0], "Al in a cycle": [0, 0, 0.013, 0, 0.0081, 0.016, 0], "Ir from the precursor alone, with no sink for its carbon": [0.0085, 0, 0, 0, 0, 0, 0], "Ir from the precursor alone, if its residues can form solids, and its carbon graphite, with no barrier": [0.0085, 0, 0, 0, 0, 0, 0], "still_changing_in_the_last_cycle": "375 and 600 to 625 °C", "C left in broken ligands by its first dose": [6.2, 6.8, 10, 9.9, 9.7, 9.7, 9.6], "at_400_°C_where_the_cycles_give_no_growth": {"left_on_each_nm2": {"C2*": 5.3, "Al(C2H5)*": 4.7, "Al*": 4.0, "O*": 3.9}}}, "RPBE": {"outcomes": {"50 to 600 °C": "no growth of IrAl, with solid Al2O3 favoured", "625 to 650 °C": "no growth of IrAl, with solid C favoured"}, "°C": [100, 150, 200, 250, 300, 350, 400], "Ir in a cycle": [0, 0, 0, 0, 0, 0, 0], "Al in a cycle": [0, 0, 0, 0, 0, 0, 0], "Ir from the precursor alone, with no sink for its carbon": [0.011, 0.0068, 0, 0, 0, 0, 0], "Ir from the precursor alone, if its residues can form solids, and its carbon graphite, with no barrier": [0.011, 0.0068, 0, 0, 0, 0, 0], "still_changing_in_the_last_cycle": "325 °C", "C left in broken ligands by its first dose": [5.9, 4.7, 5.3, 8.8, 9.1, 8.8, 7.6], "at_400_°C_where_the_cycles_give_no_growth": {"left_on_each_nm2": {"Al(C2H5)*": 4.7, "O*": 3.9, "C2*": 2.8, "Al*": 0.72}}}, "rev-vdW-DF2, if every adsorbate crowds every other": {"50 to 575 °C": "no growth of IrAl, with solid Al2O3 favoured", "600 to 650 °C": "no growth of IrAl, with solid C favoured"}}, "one_simulated_cycle": {"about": "Cycle 100 of rev-vdW-DF2's simulation at 400 °C, on each nm². Only the largest amounts are given.", "doses": [{"dose": "Ir(acac)(CO)2", "gases_given_off_less_taken_up": {}, "left_after_its_purge": {"Al*": 7.3, "C2*": 4.8, "Al(C2H5)*": 4.7, "O*": 3.8}, "change_in_solids": {}}, {"dose": "Al(C2H5)3", "gases_given_off_less_taken_up": {"C2H4(g)": 0.098, "H2(g)": 0.095, "Al(C2H5)3(g)": -0.042, "C2H2(g)": 0.016}, "left_after_its_purge": {"Al*": 7.3, "C2*": 4.8, "Al(C2H5)*": 4.7, "O*": 3.8}, "change_in_solids": {}}], "atoms_still_piling_up_in_each_cycle": {"Al": 0.031, "C": 0.018}}, "simulated_window_up_to_400_°C": {"rev-vdW-DF2": "none", "r²SCAN+rVV10": "none", "optB88-vdW": "none", "RPBE": "none", "agreement": "No functional has one.", "rev-vdW-DF2, if every adsorbate crowds every other": "none"}}